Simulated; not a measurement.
{"formula": "C4H2ClF6N3O", "space_group": "P-1", "property": "electric field gradients and quadrupole couplings", "method": {"name": "r²SCAN+rVV10", "program": "dft", "known_error": "In our tests on 74 crystals, 83 quadrupole couplings of various elements lay typically 10% from the measured ones, and within 25% four times in five, though small ones can be far off."}, "notes": ["The gradients are for atoms at rest. Vzz is the tensor's principal value of largest size. A coupling is the size of eQVzz/h, for the isotope's tabulated quadrupole moment Q (Stone, IAEA, INDC(NDS)-0833, 2021). A site's number counts its element's sites in the structure's order.", "Our tests had no ²H, and no ¹⁴N in a molecule. Where water or a CH₃, NH₃ or NH₄ group turns, a measured coupling is an average, and can be far smaller.", "The remaining notes are on the crystal's structure and ground state.", "In a crystal of molecules, the gap in r²SCAN+rVV10 was typically 35 to 45% narrower than by G₀W₀ in our tests."], "caution": "Some of these results are doubtful; see the notes after them.", "values": {"sites": {"C1": {"Vzz_1e21_V_per_m2": -3.37, "asymmetry": 0.04}, "C2": {"Vzz_1e21_V_per_m2": 2.78, "asymmetry": 0.25}, "C3": {"Vzz_1e21_V_per_m2": -1.53, "asymmetry": 0.5}, "C4": {"Vzz_1e21_V_per_m2": -3.24, "asymmetry": 0.03}, "H1": {"Vzz_1e21_V_per_m2": 3.1, "asymmetry": 0.2, "isotope": "2H", "quadrupole_coupling_size_MHz": 0.214, "highest_NQR_line_MHz": 0.172}, "H2": {"Vzz_1e21_V_per_m2": 3.33, "asymmetry": 0.2, "isotope": "2H", "quadrupole_coupling_size_MHz": 0.23, "highest_NQR_line_MHz": 0.184}, "O": {"Vzz_1e21_V_per_m2": 20.8, "asymmetry": 0.68, "isotope": "17O", "quadrupole_coupling_size_MHz": 12.9, "highest_NQR_line_MHz": 3.6}, "N1": {"Vzz_1e21_V_per_m2": 9.45, "asymmetry": 0.85, "isotope": "14N", "quadrupole_coupling_size_MHz": 4.67, "highest_NQR_line_MHz": 4.49}, "N2": {"Vzz_1e21_V_per_m2": -10.6, "asymmetry": 0.32, "isotope": "14N", "quadrupole_coupling_size_MHz": 5.23, "highest_NQR_line_MHz": 4.35}, "N3": {"Vzz_1e21_V_per_m2": -9.78, "asymmetry": 0.54, "isotope": "14N", "quadrupole_coupling_size_MHz": 4.83, "highest_NQR_line_MHz": 4.28}, "Cl": {"Vzz_1e21_V_per_m2": 35.0, "asymmetry": 0.12, "Vzz_axis": "along b (towards a neighbouring C)", "isotope": "35Cl", "quadrupole_coupling_size_MHz": 69.1, "highest_NQR_line_MHz": 34.6}, "F1": {"Vzz_1e21_V_per_m2": 27.4, "asymmetry": 0.04}, "F2": {"Vzz_1e21_V_per_m2": 27.9, "asymmetry": 0.04}, "F3": {"Vzz_1e21_V_per_m2": 27.9, "asymmetry": 0.02}, "F4": {"Vzz_1e21_V_per_m2": 27.7, "asymmetry": 0.01}, "F5": {"Vzz_1e21_V_per_m2": 27.7, "asymmetry": 0.03}, "F6": {"Vzz_1e21_V_per_m2": 27.8, "asymmetry": 0.01}}}, "structure": {"cell": {"a": 4.798, "b": 6.788, "c": 12.941, "alpha": 76.82, "beta": 78.3, "gamma": 83.53}, "sites": [["C", "2i", 0.1541, 0.1558, 0.0777], ["C", "2i", 0.2939, 0.202, 0.163], ["C", "2i", 0.3253, 0.0582, 0.6378], ["C", "2i", 0.3536, 0.2761, 0.6415], ["H", "2i", 0.0377, 0.8241, 0.5264], ["H", "2i", 0.4316, 0.7595, 0.7001], ["O", "2i", 0.1572, 0.8216, 0.5806], ["N", "2i", 0.1726, 0.0274, 0.573], ["N", "2i", 0.4042, 0.0553, 0.2254], ["N", "2i", 0.4552, 0.9049, 0.7036], ["Cl", "2i", 0.3099, 0.4547, 0.1606], ["F", "2i", 0.0906, 0.7291, 0.9304], ["F", "2i", 0.0957, 0.9617, 0.1005], ["F", "2i", 0.2275, 0.4015, 0.5664], ["F", "2i", 0.2301, 0.316, 0.7378], ["F", "2i", 0.3239, 0.195, 0.9804], ["F", "2i", 0.3729, 0.6803, 0.376]], "relaxed_in": "r²SCAN+rVV10", "starting_structure": "a measured one from the Crystallography Open Database"}, "ground_state": {"method": "r²SCAN+rVV10", "program": "dft", "energy_above_hull_meV_per_atom": 298, "magnetic_order": "none"}, "notes_on_the_results": {"notes": ["By Löwdin's projections, Cl's p orbital along the axis of Vzz holds 1.27 electrons, and the two across it 1.91 each on average. These counts move charge from anions to cations, so they compare only between sites with like neighbours, and to about 0.03 electron. In our tests such counts followed large changes of a gradient, but not always those of about 10%.", "Where the asymmetry is near 1, Vzz's sign and axis say little.", "The remaining notes are on the crystal's structure and ground state.", "The crystal's relaxation moved far from the starting structure.", "Its volume ends 11% smaller and its cell's a ends 7% shorter than in the measured structure from which it began. The calculation leaves out thermal and zero-point expansion."]}, "run_times": {"this_property": ["r²SCAN+rVV10 single point with electric field gradients (34 atoms, 120 k-points): 22 s on 16 vCPUs (AMD EPYC).", "r²SCAN+rVV10 single point (34 atoms, 120 k-points): 18 s on 16 vCPUs (AMD EPYC).", "Together these used 11 vCPU-minutes."]}}